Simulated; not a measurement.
{"formula": "Sr3PtSb2", "space_group": "Pnma", "property": "relaxed structure and formation energy", "method": {"name": "r²SCAN+rVV10", "program": "our DFT code"}, "notes": ["A learned potential took the relaxation's first steps, and DFT finished it. No distortion of lower symmetry was looked for, except any that an order of spins or orbitals brings, so the crystal may be unstable against one.", "The values with spin–orbit coupling rest on a further run, with no atom moved. All the others leave it out. In our tests on six compounds, our DFT code and VASP differed by 0.01 eV per atom on average in the coupling's effect on the formation energy.", "The hull is built from a list of measured and predicted phases of these elements, in the same method. Most of those were relaxed by a learned potential and then loosely by DFT, which in a few left the potential's cell as it was.", "In our tests the cohesive energies of 22 transition metals missed by 0.4 eV per atom on average, and a compound carries its elements' errors in proportion.", "A label such as Sr1 counts that element's sites, in the structure's order.", "The formation energy is relative to fcc Sr (ferromagnetic in r²SCAN+rVV10, unlike the real metal; the moments lower that metal by about 8 meV per Sr atom), fcc Pt and rhombohedral Sb.", "Our list of phases has no other structure of this formula, so none was compared.", "Its band edges weren't searched for again with spin–orbit coupling, so its gap with that may be too wide. Its two gaps alone don't show whether spin–orbit coupling has inverted the bands.", "Without spin–orbit coupling, a narrow gap in r²SCAN+rVV10 of a compound of Sb, Te, Hg or Tl can be too wide as well as too narrow."], "caution": "Some of these results are doubtful; see the notes after them.", "values": {"formation_energy_eV_per_atom": -1.161, "energy_above_hull_meV_per_atom": 14, "cohesive_energy_eV_per_atom": 4.08, "band_gap_eV": 0.09, "gap_is_direct": false, "least_direct_gap_eV": 0.13, "density_g_per_cm3": 6.19, "volume_Å3_per_atom": 31.36, "magnetic_order": "none", "formation_energy_with_spin_orbit_eV_per_atom": -1.145, "band_gap_with_spin_orbit_eV": 0.13, "least_direct_gap_with_spin_orbit_eV": 0.16, "dimensions_of_bonding": 3, "is_polar": false, "nearest_neighbours_Å": {"Pt–Sb": 2.79, "Sr–Pt": 3.14}, "neighbours": {"Sr1": "1 Pt at 3.14 Å and 5 Sb (2 at 3.34, 2 at 3.39 and 1 at 3.57 Å)", "Sr2": "2 Pt at 3.16 Å, 5 Sb (4 at 3.32 to 3.38 and 1 at 3.96 Å) and 7 Sr at 3.73 to 4.40 Å", "Sr3": "3 Pt (1 at 3.24 and 2 at 3.30 Å), 5 Sb (1 at 3.28, 2 at 3.40 and 2 at 3.41 Å) and 5 Sr (1 at 3.73, 2 at 3.98 and 2 at 4.16 Å)", "Pt": "3 Sb (1 at 2.79 and 2 at 2.81 Å) and 6 Sr at 3.14 to 3.30 Å", "Sb1": "1 Pt at 2.79 Å and 8 Sr at 3.38 to 3.96 Å", "Sb2": "2 Pt at 2.81 Å (114° apart) and 7 Sr at 3.28 to 3.40 Å"}, "lowest_mixture_of_other_formulas": [{"formula": "Sr4Sb3", "space_group": "Pbam", "share_of_atoms": 0.7, "formation_energy_eV_per_atom": -1.261, "structure_is_from": "OQMD"}, {"formula": "SrPt2", "space_group": "Fd-3m", "share_of_atoms": 0.2, "formation_energy_eV_per_atom": -0.928, "structure_is_from": "the Materials Project"}, {"formula": "SrPtSb", "space_group": "I4_1md", "share_of_atoms": 0.1, "formation_energy_eV_per_atom": -1.065, "structure_is_from": "Alexandria"}], "energy_above_that_mixture_meV_per_atom": 14}, "structure": {"cell": {"a": 12.806, "b": 4.7, "c": 12.503}, "sites": [["Sr", "4c", 0.0559, 0.25, 0.1227], ["Sr", "4c", 0.2248, 0.25, 0.8003], ["Sr", "4c", 0.3843, 0.25, 0.0496], ["Pt", "4c", 0.1226, 0.25, 0.3645], ["Sb", "4c", 0.301, 0.25, 0.4931], ["Sb", "4c", 0.4838, 0.25, 0.8077]], "relaxed_in": "r²SCAN+rVV10", "before_relaxation": {"source": "a calculated one from the Alexandria database", "space_group": "Pnma", "cell": {"a": 12.9, "b": 4.742, "c": 12.663}, "sites": [["Sr", "4c", 0.0567, 0.25, 0.1232], ["Sr", "4c", 0.2235, 0.25, 0.8022], ["Sr", "4c", 0.3848, 0.25, 0.0492], ["Pt", "4c", 0.1233, 0.25, 0.365], ["Sb", "4c", 0.3013, 0.25, 0.4937], ["Sb", "4c", 0.4832, 0.25, 0.8077]]}}, "notes_on_the_results": {"notes": ["With a gap as narrow as this crystal's, r²SCAN+rVV10 can put the wrong valley lowest, as it does in Ge.", "The relaxed crystal is itself among the listed phases, one from Alexandria.", "No moments survive from a start with parallel spins.", "The band gap is indirect, from a point near k = (0, 0, 0.33) to a point near k = (0.33, 0, 0). At their nearest, the two edges' k-points lie 0.23 Å⁻¹ apart. The least direct gap lies at a point near k = (0.27, 0, 0). Here k is in the reciprocal axes of the conventional cell."], "on_the_method": {"known_error": "On compounds with a large volume per atom in our tests, it missed measured formation enthalpies by 0.06 eV per atom and volumes by 1.7% on average. Its competing phases and elements may have used any of our builds. Put on one zero, their energies agreed within 0.13 meV per atom in nine of ten, but about one magnetic run in fifty ended in another state."}}, "run_times": {"relaxation_and_ground_state": ["The learned potential PET-MAD, first guess at the structure, which DFT may not use (24 atoms): 13 s on 4 vCPUs (AMD EPYC).", "Our DFT code, r²SCAN+rVV10 single point, 2 runs (24 atoms): 28 s (12 k-points, spin-polarised) and 40 s (20 k-points, light settings) on 4 vCPUs.", "Our DFT code, r²SCAN+rVV10 single point, 5 runs (24 atoms): from 9 s (20 k-points, spin-polarised, light settings) to 16 s (126 k-points) on 16 vCPUs, summing to 64 s.", "Our DFT code, r²SCAN+rVV10 relaxation (24 atoms, 48 k-points, 5 steps): 23 s on 16 vCPUs (AMD EPYC).", "Our DFT code, r²SCAN+rVV10 single point with band energies, 2 runs (24 atoms, 72 k-points): 30 s (bands at 21 k-points) and 41 s (bands at 83 k-points) on 16 vCPUs (AMD EPYC).", "Our DFT code, r²SCAN+rVV10+SOC single point with band energies (24 atoms, 40 k-points, bands at 15 k-points): 47 s on 16 vCPUs (AMD EPYC).", "Together these used 60 vCPU-minutes."]}}